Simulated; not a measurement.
{"material": "amorphous SiO₂/largely crystalline HfO₂ with an oxide layer of 75% Pa and 25% Eu", "family": "dipole layers between amorphous silica and largely crystalline hafnia", "design": {"dopant": "Pa", "codopant": "Eu", "share": 25}, "added_cations_1e14_per_cm2": {"Eu": 1.81, "Pa": 5.44}, "method": "Learned potentials made this structure. NEP89 quenched the two films, and PET-MAD relaxed them, and then, with every mass set to 25 u, melted the middle of the stack at 5000 K, held it at 3200 K for 4.5 ps, cooled it to 1400 K in 9 ps and then to 100 K, and relaxed it. r²SCAN in VASP at 420 eV (PAW, Γ point, dipole correction) then relaxed it for up to 12 steps, towards 0.12 eV/Å. Atoms tagged 0 stayed where the potentials put them, and those tagged 2 moved as one body. A threshold shift is the vacuum step of a blank, which is the same stack with a layer of HfO₂, less this stack's. The learned potential is poor for open 4f shells, so it melted Y in place of Eu, and only the DFT relaxation tells the two apart. There Eu is trivalent, with its 4f electrons held in the core, so their levels are left out of the gap. Our DFT code has no PAW file of Eu, Gd or Yb with 4f in the core, so VASP calculated these cells. The undoped ones are our DFT code's.", "check_against_measurements": "This method missed its check: for six elements, differences between mean shifts were 0.32 V off, where 0.25 was allowed and predicting no change gives 0.44. That supports a large change's direction, and not its size. The other quantities are unchecked. No measured shift was compared for Eu. No measured shift was compared for Pa.", "limits": "There is no silicon channel, gate metal or fixed charge, and the layer was put at the interface by hand. The potentials have no explicit long-range electrostatics. PET-MAD's energies favour large dipoles more than r²SCAN's do, so it probably exaggerates differences between layers. The slab's free faces can set its gap. The melt's height is fixed by an assumed volume for each oxide, which the added thickness mostly repeats.", "note": "This is one small glass. Its step scatters from glass to glass by 0.6 to 1.2 V, depending on the layer, so only the mean of many is a prediction. A state's shares are of its weight inside VASP's PAW spheres, and another division would give other shares.", "zero_of_the_shifts": "The blank only adds HfO₂ to HfO₂, which should shift nothing, yet its vacuum step lies 0.26 ± 0.05 V from that of the stack with no layer, for an unknown cause. So the zero of these shifts is unsure by about that much, and those from the blank were mostly more negative than the measured ones.", "threshold_shift_of_all_cells_V": {"mean": -0.34, "standard_error": 0.055, "cells": 128, "mean_from_the_stack_with_no_layer": -0.075}, "r2SCAN": {"vacuum_step_hafnia_less_silica_eV": -1.776, "slab_gap_eV": 2.829, "highest_filled_state_shares": {"O": 0.83, "Si": 0.0, "Hf": 0.05, "Pa": 0.11, "Eu": 0.0}, "lowest_empty_state_shares": {"O": 0.01, "Si": 0.0, "Hf": 0.0, "Pa": 0.99, "Eu": 0.0}, "threshold_shift_V": -0.61, "largest_force_left_eV_per_angstrom": 0.103, "dopants": {"Eu": {"effective_coordination_number": 6.15, "oxygen_bond_angstrom": 2.339, "share_of_its_oxygens_on_Si": 0.17, "share_of_its_oxygens_on_Hf": 0.58}, "Pa": {"effective_coordination_number": 5.26, "oxygen_bond_angstrom": 2.16, "share_of_its_oxygens_on_Si": 0.31, "share_of_its_oxygens_on_Hf": 0.46}}, "Si_O_Si_bridges": 42, "oxygens_on_one_Si": 12, "O_O_bonds": 0}, "structure_from_the_learned_potentials": {"cell_angstrom": [10.5, 10.5, 30.0], "elements": "O Si Si Si O O O Si O O O Si Si O Si O Si Si Si O Si O O Si O O O Si Si O O O O O Si O O Si O O Si O O O O Si O O Si O O O O Si O Si O O O Si Si O O Si O O O O O O O O Hf O O Hf O O O O Hf O O Hf Hf O Hf O O O Hf O Hf O O O O O Hf O Hf O O O Hf O O Hf O O Hf Hf O O Hf O O O O Hf Hf O O O O Hf O Hf O O Hf O O O Hf O O O Hf O Hf O O Hf O O Pa Pa O O Eu O O Eu O O O Pa O O Pa O Pa O Pa O O O O O", "tags": "11100011111001000110111001011001110001011000001100101011000001110010000121212211121221122211111221212111221211112122221122111122221211222222112111111111111111111111111111", "positions_angstrom": [[4.412, 2.768, 12.421], [4.571, 4.142, 11.589], [6.374, 7.42, 9.285], [1.159, 3.825, 6.121], [6.919, 7.622, 6.137], [6.469, 1.469, 6.358], [8.239, 2.942, 10.265], [9.283, 3.74, 11.218], [0.235, 3.159, 15.036], [6.976, 0.955, 11.114], [3.186, 7.933, 10.683], [8.874, 3.632, 6.447], [10.361, 4.846, 8.622], [10.315, 5.523, 14.355], [3.841, 4.795, 5.925], [1.033, 4.197, 7.708], [7.846, 0.888, 7.036], [8.127, 1.325, 10.06], [4.102, 9.229, 10.211], [4.77, 3.497, 5.526], [7.171, 5.789, 11.739], [9.664, 0.807, 10.225], [6.773, 9.733, 13.079], [8.081, 8.376, 7.021], [1.217, 0.791, 8.358], [8.698, 5.178, 11.732], [1.856, 8.238, 7.539], [3.431, 6.998, 12.022], [0.423, 0.014, 9.564], [8.982, 2.022, 6.74], [10.392, 9.069, 8.991], [6.082, 4.628, 12.007], [5.562, 8.556, 10.052], [7.383, 6.966, 12.791], [2.26, 1.358, 7.255], [3.602, 4.779, 7.524], [3.718, 9.927, 8.749], [10.059, 2.12, 13.968], [2.317, 4.683, 5.333], [3.33, 8.209, 15.145], [0.897, 10.238, 12.451], [7.567, 8.204, 8.58], [1.594, 2.268, 6.107], [10.159, 4.002, 5.495], [4.715, 6.122, 5.604], [6.066, 3.047, 6.409], [3.582, 5.405, 11.82], [4.22, 10.386, 11.313], [0.318, 7.854, 8.014], [0.245, 6.421, 8.788], [10.174, 9.131, 12.486], [8.157, 9.908, 6.48], [4.586, 1.58, 17.153], [4.162, 3.597, 8.467], [9.527, 2.955, 12.62], [2.086, 8.259, 14.123], [7.372, 3.883, 5.885], [3.384, 2.216, 8.068], [7.768, 0.681, 8.621], [3.17, 9.232, 7.372], [5.41, 7.195, 6.613], [4.263, 3.826, 10.03], [6.915, 6.287, 10.246], [0.498, 4.688, 15.603], [5.585, 6.609, 8.128], [2.811, 0.039, 6.479], [1.368, 10.366, 10.885], [9.612, 7.793, 6.894], [8.996, 4.578, 7.769], [4.389, 8.449, 6.681], [5.712, 3.369, 7.981], [0.635, 8.064, 14.798], [4.135, 0.02, 24.238], [7.045, 9.496, 16.002], [5.608, 0.021, 22.854], [2.971, 10.371, 20.587], [2.843, 8.777, 24.611], [8.128, 7.019, 22.659], [7.052, 10.381, 18.937], [6.971, 8.838, 21.077], [0.393, 1.82, 19.376], [8.131, 3.52, 22.66], [9.5, 8.912, 20.385], [4.135, 3.52, 24.241], [6.719, 5.273, 23.145], [8.378, 7.54, 14.936], [0.293, 5.195, 19.048], [5.602, 7.021, 22.851], [0.036, 1.77, 24.662], [0.036, 8.771, 24.664], [5.972, 1.692, 18.671], [9.661, 6.905, 18.833], [8.302, 3.532, 20.534], [7.0, 1.727, 20.976], [1.654, 5.222, 20.944], [2.882, 0.021, 22.653], [5.283, 8.769, 24.667], [4.421, 3.129, 19.297], [9.387, 3.52, 24.242], [4.215, 5.236, 20.707], [1.469, 5.275, 23.14], [1.937, 1.797, 20.986], [9.482, 5.294, 20.662], [1.74, 3.485, 18.86], [1.472, 1.772, 23.138], [0.351, 7.024, 22.849], [6.908, 3.468, 19.131], [6.722, 1.77, 23.147], [1.841, 8.781, 17.225], [9.71, 3.42, 19.017], [5.594, 8.903, 19.38], [8.333, 7.049, 20.537], [5.607, 3.521, 22.854], [6.974, 5.394, 20.887], [1.472, 8.773, 23.137], [0.356, 0.022, 22.848], [0.034, 5.272, 24.664], [5.281, 5.272, 24.667], [9.587, 1.686, 20.867], [2.965, 3.648, 20.571], [9.385, 7.021, 24.241], [8.133, 0.014, 22.661], [4.626, 7.022, 19.015], [2.162, 1.386, 16.165], [7.183, 7.617, 18.949], [8.27, 0.072, 20.536], [2.88, 3.523, 22.657], [9.39, 0.018, 24.24], [8.094, 5.273, 24.615], [8.096, 1.773, 24.616], [8.408, 0.331, 16.566], [2.84, 5.277, 24.61], [2.085, 4.898, 15.925], [4.637, 0.343, 19.654], [6.721, 8.771, 23.144], [2.876, 7.03, 22.655], [0.355, 3.523, 22.849], [2.844, 1.774, 24.61], [4.132, 7.022, 24.239], [5.284, 1.77, 24.667], [3.093, 6.95, 20.483], [4.172, 8.682, 20.822], [8.094, 8.77, 24.617], [5.571, 5.021, 19.068], [7.26, 1.724, 17.151], [7.161, 5.455, 17.6], [6.011, 8.378, 14.422], [0.426, 8.848, 18.666], [0.592, 1.121, 13.211], [2.07, 7.107, 12.944], [3.145, 3.273, 17.092], [9.024, 1.218, 14.844], [1.887, 6.667, 18.816], [3.525, 6.895, 16.981], [4.425, 4.956, 17.429], [4.603, 9.115, 17.492], [1.773, 0.234, 18.976], [3.399, 10.41, 16.423], [9.692, 0.5, 18.443], [5.72, 7.052, 15.914], [5.51, 0.876, 12.655], [1.689, 8.707, 20.842], [9.715, 7.236, 13.383], [10.252, 5.183, 16.98], [8.095, 7.066, 17.022], [10.427, 4.193, 10.126], [4.696, 0.132, 14.454], [2.152, 9.672, 13.328], [4.679, 7.586, 12.84], [9.368, 8.864, 17.108]]}, "structure_after_r2SCAN": {"cell_angstrom": [10.5, 10.5, 30.0], "elements": "O Si Si Si O O O Si O O O Si Si O Si O Si Si Si O Si O O Si O O O Si Si O O O O O Si O O Si O O Si O O O O Si O O Si O O O O Si O Si O O O Si Si O O Si O O O O O O O O Hf O O Hf O O O O Hf O O Hf Hf O Hf O O O Hf O Hf O O O O O Hf O Hf O O O Hf O O Hf O O Hf Hf O O Hf O O O O Hf Hf O O O O Hf O Hf O O Hf O O O Hf O O O Hf O Hf O O Hf O O Pa Pa O O Eu O O Eu O O O Pa O O Pa O Pa O Pa O O O O O", "tags": "11100011111001000110111001011001110001011000001100101011000001110010000121212211121221122211111221212111221211112122221122111122221211222222112111111111111111111111111111", "positions_angstrom": [[4.33, 2.77, 12.44], [4.474, 4.134, 11.589], [6.371, 7.421, 9.272], [1.159, 3.825, 6.121], [6.919, 7.622, 6.137], [6.469, 1.469, 6.358], [8.202, 2.964, 10.211], [9.222, 3.754, 11.192], [0.074, 3.242, 15.004], [6.963, 0.998, 11.112], [3.157, 7.893, 10.536], [8.874, 3.632, 6.447], [10.361, 4.846, 8.622], [10.078, 5.559, 14.153], [3.841, 4.795, 5.925], [1.033, 4.197, 7.708], [7.846, 0.888, 7.036], [8.116, 1.341, 10.046], [4.098, 9.207, 10.179], [4.77, 3.497, 5.526], [7.086, 5.77, 11.701], [9.658, 0.834, 10.211], [6.667, 9.758, 12.999], [8.081, 8.376, 7.021], [1.217, 0.791, 8.358], [8.616, 5.184, 11.708], [1.856, 8.238, 7.539], [3.332, 6.962, 11.881], [0.413, 0.025, 9.556], [8.982, 2.022, 6.74], [10.392, 9.069, 8.991], [5.973, 4.654, 12.011], [5.567, 8.553, 10.048], [7.27, 6.992, 12.716], [2.26, 1.358, 7.255], [3.602, 4.779, 7.524], [3.718, 9.927, 8.749], [9.949, 2.15, 13.95], [2.317, 4.683, 5.333], [3.234, 8.114, 14.949], [0.819, 10.316, 12.439], [7.567, 8.204, 8.58], [1.594, 2.268, 6.107], [10.159, 4.002, 5.495], [4.715, 6.122, 5.604], [6.066, 3.047, 6.409], [3.426, 5.35, 11.786], [4.184, 10.347, 11.308], [0.318, 7.854, 8.014], [0.245, 6.421, 8.788], [10.082, 9.235, 12.443], [8.157, 9.908, 6.48], [4.284, 1.57, 16.921], [4.162, 3.597, 8.467], [9.402, 2.959, 12.597], [1.96, 8.209, 13.973], [7.372, 3.883, 5.885], [3.384, 2.216, 8.068], [7.768, 0.681, 8.621], [3.17, 9.232, 7.372], [5.41, 7.195, 6.613], [4.252, 3.811, 10.028], [6.885, 6.252, 10.204], [0.22, 4.821, 15.462], [5.585, 6.609, 8.128], [2.811, 0.039, 6.479], [1.35, 10.396, 10.892], [9.612, 7.793, 6.894], [8.996, 4.578, 7.769], [4.389, 8.449, 6.681], [5.712, 3.369, 7.981], [0.519, 7.958, 14.64], [3.772, 0.079, 23.996], [6.848, 9.486, 15.867], [5.244, 0.08, 22.611], [2.655, 10.431, 20.366], [2.479, 8.836, 24.368], [7.764, 7.078, 22.416], [6.744, 10.447, 18.719], [6.613, 8.886, 20.849], [0.06, 1.89, 19.2], [7.767, 3.579, 22.418], [9.148, 8.966, 20.222], [3.772, 3.579, 23.998], [6.356, 5.332, 22.902], [8.272, 7.643, 14.804], [-0.04, 5.265, 18.925], [5.239, 7.08, 22.608], [-0.327, 1.829, 24.419], [-0.328, 8.83, 24.421], [5.646, 1.712, 18.441], [9.389, 6.99, 18.678], [7.967, 3.599, 20.326], [6.657, 1.748, 20.774], [1.288, 5.272, 20.716], [2.518, 0.08, 22.41], [4.92, 8.828, 24.424], [4.066, 3.123, 19.116], [9.024, 3.579, 23.999], [3.846, 5.264, 20.522], [1.105, 5.334, 22.897], [1.582, 1.865, 20.768], [9.116, 5.366, 20.468], [1.395, 3.558, 18.654], [1.109, 1.831, 22.895], [-0.012, 7.083, 22.606], [6.556, 3.437, 18.967], [6.359, 1.829, 22.904], [1.639, 8.886, 17.027], [9.396, 3.499, 18.839], [5.286, 8.95, 19.139], [7.996, 7.16, 20.298], [5.244, 3.58, 22.611], [6.616, 5.441, 20.68], [1.108, 8.832, 22.894], [-0.007, 0.081, 22.605], [-0.33, 5.331, 24.421], [4.917, 5.331, 24.424], [9.245, 1.763, 20.67], [2.616, 3.694, 20.347], [9.022, 7.08, 23.998], [7.77, 0.073, 22.418], [4.371, 7.029, 18.882], [1.842, 1.345, 16.022], [6.933, 7.792, 18.682], [7.953, 0.132, 20.326], [2.516, 3.582, 22.414], [9.027, 0.077, 23.997], [7.73, 5.332, 24.372], [7.733, 1.832, 24.373], [8.146, 0.334, 16.489], [2.476, 5.336, 24.368], [1.787, 5.104, 15.814], [4.309, 0.371, 19.405], [6.357, 8.83, 22.901], [2.512, 7.089, 22.412], [-0.009, 3.582, 22.606], [2.48, 1.833, 24.367], [3.769, 7.082, 23.996], [4.92, 1.829, 24.424], [2.797, 7.003, 20.294], [3.827, 8.747, 20.572], [7.73, 8.829, 24.374], [5.267, 5.02, 18.935], [6.95, 1.747, 16.92], [6.962, 5.501, 17.764], [5.862, 8.356, 14.307], [0.153, 8.9, 18.485], [0.532, 1.21, 13.182], [1.927, 7.165, 12.717], [2.817, 3.286, 16.858], [8.934, 1.218, 14.818], [1.574, 6.756, 18.646], [3.2, 6.886, 16.854], [4.208, 4.947, 17.248], [4.364, 9.1, 17.268], [1.413, 0.291, 18.818], [3.149, 10.395, 16.169], [9.353, 0.54, 18.333], [5.819, 6.948, 15.785], [5.46, 0.889, 12.606], [1.365, 8.776, 20.608], [9.53, 7.327, 13.237], [9.893, 5.308, 16.796], [7.856, 6.997, 16.849], [10.402, 4.204, 10.136], [4.591, -0.006, 14.312], [2.025, 9.718, 13.375], [4.585, 7.516, 12.705], [9.17, 8.909, 16.985]]}, "run_times": ["melt and quench of 2 cells with the learned potential PET-MAD, 64 runs (170 atoms): 2,748 to 5,863 s each on 4 vCPUs (AMD EPYC, Intel Xeon).", "r²SCAN relaxation in VASP, 128 runs (170 atoms): 1,240 to 6,112 s each on 16 vCPUs (AMD EPYC, Intel Xeon).", "HSE06 single point in VASP, 4 runs (170 atoms): 1,778 to 3,280 s each on 16 vCPUs (AMD EPYC)."]}